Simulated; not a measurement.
{"formula": "V2Fe3Ni4", "space_group": "C2/m", "property": "magnetic moments under pressure", "method": {"name": "r²SCAN, from cells of slightly less and more volume with the shape and atoms relaxed, at 0 K", "program": "dft", "known_error": "In our tests of r²SCAN on three strongly magnetic metals, the net moment's fall with pressure was within 12% of the measured one in two of them, but three times too small in YFe₂, and in 29 crystals whose d ln m/d ln V was 1 or more, another meta-GGA found no magnetic order in half, and typically differed by a factor of two in the rest."}, "notes": ["The remaining notes are on the crystal's structure and ground state.", "r²SCAN puts the magnetic metals Cr, Fe and Co too low in energy beside many of their compounds, so one that has been made can seem unstable, most of all where that element is among its competing phases.", "r²SCAN can give a metal moments that are too large, or that the real one lacks, and can choose the wrong order."], "values": {"log_moment_slope_with_log_volume": 1.33, "hydrostatic_bulk_modulus_GPa": 181}, "structure": {"cell": {"a": 8.178, "b": 3.56, "c": 7.569, "beta": 110.33}, "sites": [["V", "4i", 0.3325, 0, 0.7768], ["Fe", "2a", 0, 0, 0], ["Fe", "4i", 0.3367, 0, 0.4423], ["Ni", "4i", 0.0021, 0, 0.6689], ["Ni", "4i", 0.3321, 0, 0.1098]], "relaxed_in": "r²SCAN", "starting_structure": "a calculated one from the Alexandria database"}, "ground_state": {"method": "r²SCAN", "program": "dft", "energy_above_hull_meV_per_atom": 61, "magnetic_order": "ferrimagnetic"}, "notes_on_the_results": {"notes": ["With 2% less and more volume (steps of 0.02 in ln V), and the shape and atoms relaxed, in the same magnetic order, the pressure changes by +3.80 and −3.45 GPa, which is a bulk modulus of 181 GPa. Each 1% of volume changes a by 0.31%, b by 0.39% and c by 0.29%, and the angles too.", "The integral of the spin density's size, which is 1.56 μB per atom, changes by −2.67% when squeezed and by +2.66% when stretched, so d ln m/d ln V is 1.33. The net moment changes by +0.013 and −0.019 μB per formula unit."]}, "run_times": {"this_property": ["r²SCAN relaxation in a fixed cell, 9 runs (9 atoms, 864 k-points, spin-polarised): from 34 s (2 steps) to 71 s (3 steps) on 16 vCPUs (Intel Xeon), summing to 8.2 min."]}}